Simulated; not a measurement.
{"formula": "PbF2", "space_group": "Fm-3m", "property": "the optical frequencies, with the atoms that move in each", "method": {"name": "lattice dynamics at Γ, starting from the crystal as relaxed in r²SCAN+rVV10", "program": "our DFT code", "run_in": "r²SCAN+rVV10", "as_run": ["Our DFT code calculated the vibrations at Γ from displacements in r²SCAN+rVV10, for the relaxed crystal."], "in_general": "The harmonic frequencies at the zone centre of the primitive cell are calculated in the ground state's own method and magnetic order, for a metal or an insulator. They leave out the longitudinal shift, anharmonicity and the rest of the zone, so they can't show that a crystal is stable. Against 15 or more crystals' measurements, r²SCAN's and HSE06's highest frequency was typically 2 or 3% off, more if soft. Our DFT code gives the force constants, or VASP the forces on displaced atoms, from which our own scripts take them. The scripts impose the crystal's symmetry and the acoustic sum rule, and find the modes."}, "notes": ["Our DFT code calculated the vibrations at Γ from displacements in r²SCAN+rVV10, for the relaxed crystal."], "structure": {"cell": {"a": 5.892}, "sites": [["Pb", "4a", 0, 0, 0], ["F", "8c", 0.25, 0.25, 0.25]], "relaxed_in": "r²SCAN+rVV10", "starting_structure": "a measured one from the Crystallography Open Database"}, "values": {"lowest_optical_vibration_at_Γ_in_cm⁻¹": 115, "highest_vibration_at_Γ_without_the_longitudinal_shift_in_cm⁻¹": 256}, "notes_on_the_results": {"notes": ["Optical vibrations at Γ in cm⁻¹, each with the element that has the largest share of its kinetic energy: 115 (×3, 85% F), 256 (×3, 100% F). In a polar crystal these are the transverse frequencies.", "Each element's frequency in cm⁻¹, if one of its atoms moved in every primitive cell, all in step, with the other atoms held, as a root mean square over sites and directions: Pb 45 and F 196. The root mean square of all the frequencies at Γ, with the three acoustic ones as zero, is 162 cm⁻¹."]}, "run_times": {"this_calculation": ["Our DFT code, r²SCAN+rVV10 finite-difference Γ-point phonons with their ground state (3 atoms, 6×6×6 k-mesh): 17 s on 4 vCPUs (Intel Xeon)."]}}